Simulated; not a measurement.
{"formula": "CoZn4", "space_group": "I4/mmm", "property": "electric field gradients and quadrupole couplings", "method": {"name": "r²SCAN", "program": "dft", "known_error": "In our tests on 74 crystals, none a known magnet or with a U, 83 quadrupole couplings lay typically 10% from the measured ones, but small ones can be far off, and in four salts with nearly degenerate d orbitals Fe's Mössbauer splittings were mostly 1.6 to 3 times too large."}, "notes": ["The gradients are for atoms at rest. Vzz is the tensor's principal value of largest size. A coupling is the size of eQVzz/h, for the isotope's tabulated quadrupole moment Q (Stone, IAEA, INDC(NDS)-0833, 2021). A site's number counts its element's sites in the structure's order.", "The gradients are those of the magnetic state, whose order, uneven filling of the orbitals or slight distortion can give a site a gradient or an asymmetry that the structure's symmetry forbids. Where it makes a site's atoms differ, the largest is given. An NQR line leaves out the hyperfine field of that order, which would split it.", "The remaining notes are on the crystal's structure and ground state.", "Another structure of this formula, one from Alexandria in space group I4/m, lies 48 meV per atom below the crystal.", "r²SCAN puts the magnetic metals Cr, Fe and Co too low in energy beside many of their compounds, so one that has been made can seem unstable, most of all where that element is among its competing phases.", "r²SCAN can give a metal moments that are too large, or that the real one lacks, and can choose the wrong order."], "caution": "Some of these results are doubtful; see the notes after them.", "values": {"sites": {"Co": {"Vzz_1e21_V_per_m2": 0.23, "asymmetry": 0.57, "Vzz_axis": "at right angles to c", "isotope": "59Co", "quadrupole_coupling_size_MHz": 2.32, "highest_NQR_line_MHz": 0.48}, "Zn1": {"Vzz_1e21_V_per_m2": -2.52, "asymmetry": 0.04, "isotope": "67Zn", "quadrupole_coupling_size_MHz": 7.43, "highest_NQR_line_MHz": 2.23}, "Zn2": {"Vzz_1e21_V_per_m2": 1.2, "asymmetry": 0.01, "isotope": "67Zn", "quadrupole_coupling_size_MHz": 3.55, "highest_NQR_line_MHz": 1.07}}}, "structure": {"cell": {"a": 3.016, "c": 14.528}, "sites": [["Co", "2a", 0, 0, 0], ["Zn", "4e", 0, 0, 0.1959], ["Zn", "4e", 0, 0, 0.4093]], "relaxed_in": "r²SCAN", "starting_structure": "a calculated one from the Alexandria database"}, "ground_state": {"method": "r²SCAN", "program": "dft", "energy_above_hull_meV_per_atom": 88, "magnetic_order": "antiferromagnetic"}, "notes_on_the_results": {"notes": ["At Co, a coarser mesh of k-points changes the gradient by 19%.", "By Löwdin's projections, Co's d orbitals hold 8.05 electrons, and dxy + dx²−y² − (dxz + dyz)/2 − dz² is +0.04, with z along the axis of Vzz. These counts move charge from anions to cations, so they compare only between sites with like neighbours, and to about 0.03 electron. A positive imbalance makes Vzz more positive, but uneven p orbitals, which aren't counted, often outweigh it.", "At Zn1 and Zn2, a coarser mesh of k-points may change the gradient by up to a quarter, or by 0.04 × 10²¹ V/m² where it is small."]}, "run_times": {"this_property": ["r²SCAN single point with electric field gradients, 2 runs (10 atoms, spin-polarised): 1.9 min (1,500 k-points) and 2.1 min (2,940 k-points) on 16 vCPUs (Intel Xeon).", "r²SCAN single point (10 atoms, 672 k-points, spin-polarised): 15 s on 16 vCPUs (AMD EPYC).", "Together these used 69 vCPU-minutes."]}}